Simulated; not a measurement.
{"formula": "BaMgAsF", "space_group": "P4/nmm", "property": "point defect", "of": {"defect": "O on As's site"}, "method": {"name": "r²SCAN supercell at one k-point, searched from several starting structures in PBEsol, corrected for its size, and set against HSE06's band edges", "program": "VASP 6.6.1, with our DFT code for the band edges and the permittivity, and pydefect 0.10.1 for the correction"}, "notes": ["Charges from +1 to −1 were calculated, in a supercell of 48 atoms whose images lie 9.8 Å apart. There, at one mean-value k-point, away from Γ, VASP relaxed ten defect structures with PBEsol, and then, with r²SCAN, the best at each charge that the defect held. A relaxation stops, often at its first step in the second functional, once it is predicted to gain under 4 meV more in the first or 8 meV in the second, and that gain is counted. One that runs out of steps may have up to 50 meV left. The size correction (after Kumagai and Oba) uses a static permittivity of 13.1 to 13.7 by axis.", "Only the nearest neighbours are listed, so longer bonds may be left out.", "The remaining notes are on the crystal's structure and ground state.", "The gap in r²SCAN is typically 20 to 30% too narrow, by our tests."], "values": {"host_band_gap_eV": 2.2, "stable_charges": [1, 0], "transition_levels": [{"charges": "+1/0", "above_valence_band_eV": 2.02, "below_conduction_band_eV": 0.18}], "formation_energy_with_fermi_level_at_valence_band_top_eV": {"+1": -0.09, "0": 1.93, "-1": 4.31}, "formation_energy_with_fermi_level_in_mid_gap_eV": 1.01, "growth_for_these_energies": {"favours_the_defect": "most", "chemical_potentials_from_elements_at_0_K_eV": {"O": -5.91, "As": -2.79}, "in_equilibrium_with": ["solid BaF₂ from the Materials Project", "solid Ba₂₀As₁₃ from the Materials Project", "solid Ba₂Mg₁₇ from the Materials Project", "solid MgO from the Materials Project"]}, "unpaired_electrons": {"+1": 0, "0": 1}, "capture_of_a_carrier": {"charge_before": 0, "captures": "hole", "zero_phonon_line_eV": 2.02, "relaxation_energy_eV": 0.56, "mean_phonon_energy_meV": 33, "huang_rhys_factor": 17.0, "classical_barrier_to_nonradiative_capture_eV": 0.96, "emission_peak_if_radiative_eV": 1.46, "emission_width_at_300_K_eV": 0.42}}, "structure": {"origin_choice": 2, "cell": {"a": 4.397, "c": 9.608}, "sites": [["Ba", "2c", 0.25, 0.25, 0.346], ["Mg", "2a", 0.75, 0.25, 0], ["As", "2c", 0.25, 0.25, 0.8401], ["F", "2b", 0.75, 0.25, 0.5]], "relaxed_in": "r²SCAN", "starting_structure": "a calculated one, made by putting other elements into a structure from the Materials Project or the Crystallography Open Database and relaxing it with the learned potential PET-OMat"}, "ground_state": {"method": "r²SCAN", "program": "our DFT code", "energy_above_hull_meV_per_atom": 0, "magnetic_order": "none"}, "notes_on_the_results": {"notes": ["Aligned by the mean electrostatic potential, HSE06's valence-band top lies 0.24 eV below r²SCAN's, and its conduction-band bottom 0.02 eV above r²SCAN's, whose gap is 1.93 eV with the supercell's settings. Unless it is said below, a deep level stays put while those edges move, so its depth changes by that edge's shift.", "No negative state was found to be stable in the gap (though the crossing (0/−1) lies only 0.18 eV inside the conduction band).", "At a charge of +1, it has 4 Mg at 2.09 Å, where As had 4 Mg at 2.68 Å and 4 Ba at 3.59 Å (of which 4 Ba are now 4.46 Å away), and lies 1.3 Å off the site. At a charge of 0, with one unpaired electron and 41% of the atoms' spin on one O and two Ba, it has 4 Mg at 2.06 Å, where As had 4 Mg at 2.68 Å and 4 Ba at 3.59 Å (of which 4 Ba are now 4.55 Å away), and lies 1.5 Å off the site.", "At a charge of 0 the defect can capture a hole from the valence-band top, which frees 2.02 eV. The atoms then move, by 2.3 amu^½ Å in mass-weighted distance, and give 0.56 eV to phonons, so the emission peaks at 1.46 eV. Of that relaxation, 0.24 eV is the correction for the cell's size, mostly for the ions' polarisation beyond it. The motion and its forces are only those within the cell. By the forces that set off that motion, the phonons' mean energy is 33 meV, and so the Huang–Rhys factor is 17. That makes the band 0.32 eV wide at half its height in the cold, and 0.42 eV at 300 K. The two states' parabolas cross 0.96 eV up, which is the classical barrier to capture without light. Any error in HSE06's gap passes into these energies. Stiff modes rule the phonons' mean energy, so the Huang–Rhys factor is a lower bound. In our tests in GaN, this method's emission peaks were 0.15 to 0.9 eV too low.", "F₂ and O₂ are taken as no richer than at 1000 K and 1 bar, and all else is at 0 K. With the Fermi level less than 0.09 eV above the valence-band top its energy is below zero, so it would form until it had pushed the Fermi level back."], "on_the_method": {"known_error": "Twenty donors' levels were 0.15 eV from measured ones on average, but the seven deeper than 0.1 eV were 0.4 off and the worst 1.4; formation energies were 0.5 eV off for Schottky and Frenkel pairs, nearly all in halides, and a like calculation of neutral oxygen vacancies was 0.8 eV off."}}, "run_times": {"this_property": ["Our DFT code, r²SCAN single point (8 atoms, 64 k-points): 8 s on 4 vCPUs (AMD EPYC).", "Our DFT code, HSE06 single point (8 atoms, 64 k-points): 23 s on 16 vCPUs (AMD EPYC).", "Our DFT code, r²SCAN single point with band energies (8 atoms, 147 k-points, bands at 4 k-points): 8 s on 4 vCPUs (AMD EPYC).", "Our DFT code, r²SCAN DFPT Γ-point phonons, permittivity and Born charges with their ground state (8 atoms, 72 k-points, further k-points of its own for the field's response): 32 s on 16 vCPUs (AMD EPYC).", "pydefect, finite-size charge corrections, 11 runs: 2 to 3 s each on 4 vCPUs (AMD EPYC), summing to 30 s.", "Its runs, timed or not, include those on the perfect crystal, and any on an element, but not those behind its hull of competing phases."]}}